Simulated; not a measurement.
{"formula": "KIn2CrCl6", "space_group": "P2_1/c", "property": "magnetic ground state among collinear orders", "method": {"name": "r²SCAN+U+rVV10 (U = 1 eV on Cr)", "program": "dft", "known_error": "On oxides and halides with a U in our tests, it told rightly whether a magnet has a net moment or is an antiferromagnet in 158 of 184, missed measured ordered moments by 0.3 μB on average, and gave an order to 10 of 11 that really have none. Its competing phases and elements may have used any of our builds. Put on one zero, their energies agreed within 0.13 meV per atom in nine of ten, but about one magnetic run in fifty ended in another state."}, "notes": ["The moments are spins alone, and a site's is that within a sphere whose radius is about 0.4 of its atom's shortest bond.", "In our tests on five chlorides and bromides, the gap in r²SCAN with a U was up to 1.5 eV too narrow."], "caution": "Some of these results are doubtful; see the notes after them.", "values": {"magnetic_order": "ferromagnetic", "kind_of_order_is_decided_in_this_method": true, "net_moment_μB_per_formula_unit": 3.0, "magnetisation_T": 0.13, "site_moments_μB": {"Cr": 2.74}, "list_of_orders": [{"order": "parallel spins", "energy_meV_per_magnetic_atom": 0}, {"order": "spins opposed in all of the Cr–Cr pairs at 6.61 Å and none at 7.12 Å", "energy_meV_per_magnetic_atom": 0.6}, {"order": "spins opposed in none of the Cr–Cr pairs at 6.61 Å and half at 7.12 Å", "energy_meV_per_magnetic_atom": 0.8}, {"order": "spins opposed in none of the Cr–Cr pairs at 6.61 Å and all at 7.12 Å", "energy_meV_per_magnetic_atom": 1.1}]}, "structure": {"cell": {"a": 6.607, "b": 8.107, "c": 11.698, "beta": 119.75}, "sites": [["K", "2a", 0, 0, 0], ["In", "4e", 0.198, 0.073, 0.7389], ["Cr", "2d", 0.5, 0, 0.5], ["Cl", "4e", 0.1764, 0.1501, 0.4802], ["Cl", "4e", 0.2771, 0.7447, 0.9315], ["Cl", "4e", 0.3883, 0.0637, 0.2794]], "relaxed_in": "r²SCAN+U+rVV10 (U = 1 eV on Cr)", "starting_structure": "a calculated one from the Alexandria database"}, "ground_state": {"method": "r²SCAN+U+rVV10", "program": "dft", "energy_above_hull_meV_per_atom": 52}, "notes_on_the_results": {"notes": ["By their coarse meshes of k-points, the list's energies can be several meV off.", "This is the lowest state found from eight collinear starts. The list's distances and energies, per Cr, are from rougher runs with fewer k-points, on the structure relaxed from parallel spins. With the full k-points, and relaxed only where that promised a gain, the best other state lies 0.6 meV per Cr higher. The list leaves out further states, from +1.3 up."]}}